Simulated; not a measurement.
{"formula": "AgPtAsS2", "space_group": "Cmc2_1", "property": "electronic permittivity and Born charges", "method": {"name": "HSE06 perturbation theory, with the ions held, on the structure from r²SCAN", "program": "dft", "known_error": "In our tests of HSE06 on 19 crystals without moments, the electronic permittivity was typically 2% from the measured one, and at worst 35% too low."}, "notes": ["The structure's stability wasn't tested in HSE06.", "The values leave out spin–orbit coupling.", "The remaining notes are on the crystal's structure and ground state.", "r²SCAN puts Cu's and Ag's filled d levels too high, so such a compound's gap is typically 0.6 to 1.1 eV too narrow, and can close."], "caution": "Some of these results are doubtful; see the notes after them.", "values": {"electronic_permittivity": null, "refractive_index": null, "principal_refractive_indices": null, "birefringence": null, "reflectance_below_the_gap": null, "electronic_polarisability_Å3_per_formula_unit": null, "electronic_permittivity_tensor": null, "born_charges_e": null}, "structure": {"cell": {"a": 3.789, "b": 17.255, "c": 5.93}, "sites": [["Ag", "4a", 0, 0.0373, 0], ["Pt", "4a", 0, 0.316, 0.0099], ["As", "4a", 0, 0.2676, 0.4019], ["S", "4a", 0, 0.0989, 0.6107], ["S", "4a", 0, 0.3695, 0.6374]], "relaxed_in": "r²SCAN", "starting_structure": "a calculated one, made by putting other elements into a structure from the Materials Project or the Crystallography Open Database and relaxing it with the learned potential PET-OMat"}, "ground_state": {"method": "r²SCAN", "program": "dft", "energy_above_hull_meV_per_atom": 0, "magnetic_order": "none"}, "notes_on_the_results": {"notes": ["Those differ slightly, which adds to the error of any difference between the runs, and can by itself fail a check.", "The numbers that follow are only as calculated, and are too unsure to count as results. The response to a field didn't converge with the k-points of our usual mesh, and no finer one was run.", "Electronic permittivity ε∞, with the ions held: 13.01 along a, 10.33 along b and 12.35 along c, with a mean of 11.89. Well below the gap and above the vibrations, the mean gives a refractive index of 3.449, and the birefringence is 0.392.", "Born charges in e, as means over directions: Ag +1.17 (principal values +0.79, +1.15 and +1.58), Pt −1.02 (principal values −1.65, −1.19 and −0.21), As +2.76 (principal values +1.80, +2.88 and +3.61), S1 −1.37 (principal values −2.66, −1.22 and −0.24), S2 −1.54 (principal values −2.61, −1.23 and −0.80).", "Where the gap without exact exchange is narrow or closed, as it is here, HSE06's electronic permittivity can be far off."]}, "run_times": {"this_property": ["HSE06 single point (10 atoms, 48 k-points): 37 s on 16 vCPUs (Intel Xeon).", "HSE06 DFPT permittivity and Born charges with their ground state (10 atoms, 48 k-points): 23 min on 16 vCPUs (Intel Xeon).", "r²SCAN DFPT permittivity and Born charges with their ground state (10 atoms, 48 k-points): 45 s on 16 vCPUs (AMD EPYC).", "r²SCAN DFPT permittivity and Born charges with their ground state (10 atoms, 240 k-points, 525-point k-mesh for the density and further k-points of its own for the field's response): 5.1 min on 4 vCPUs (Intel Xeon 6975P-C).", "Together these used 6.8 vCPU-hours."]}}